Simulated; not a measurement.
{"material": "amorphous W₆₃Nb₃₇", "family": "amorphous metals", "design": {"base": "W", "second": "Nb", "second_percent": 37, "third": null, "third_percent": 0, "fourth": null, "fourth_percent": 0}, "nominal_atomic_percent": {"Nb": 37.0, "W": 63.0}, "method": "One cell of this glass, which learned potentials quenched from the melt and DFT then relaxed. One cell's values scatter about the glass's. So fast a quench leaves more disorder than a real glass has, and the composition may really crystallise or unmix. VASP then calculated the cells in r²SCAN at one k-point, without spin. A cell counts as relaxed if no force is over 0.15 eV/Å. For the moduli, our DFT code relaxed the atoms of this cell further, to a tolerance of 0.01 eV/Å, in r²SCAN at one k-point, at VASP's volume and with spin treated as in VASP. Atoms moved by up to 0.49 Å, so the moduli are of a slightly different structure from the other values'. Our DFT code then relaxed the atoms again under each of six strains, at ±1%. A cell gives no moduli if an atom then moves by over 0.15 Å. One k-point is coarse for a metal, so a finer mesh could move the moduli either way. The moduli are Voigt's averages, an upper bound. Neighbours are counted within the mean of their solid-angle shells, and their means are over the atoms. The mean bond length averages each kind of bond's median. The formation energy is from the elements' crystals and molecules, whose runs had their own cutoff and k-meshes, with no correction.", "check_against_measurements": {"summary": "Against measurements on amorphous metals, this method's mean error, and its root-mean-square error in a change, were: density 3% high and 9% (31 cases); Young's modulus 9% low and 17% (58 cases, and 2 with no value). Over amorphous materials of all sorts, they were 1% high and 2% for 50 bond lengths, and 1% high and 13% for 53 coordination numbers. No formation energy or thermal conductivity was compared. Magnetisations were compared almost only for alloys rich in Fe, Co and Ni. The spins start parallel, so a dilute alloy can keep a moment here and really be no ferromagnet, as Co₄₅Y₅₅ did, with 0.12 T. Moduli for which DFT relaxed the atoms under strain, as here, weren't compared with measurements. In those that were, a learned potential proposed how the atoms shift, which relaxes them less fully, and so gives stiffer values. So this record's method is probably further below measured moduli, on average, than that comparison shows.", "properties": {"density": {"bar": "missed, with an error in a change of 9%, against a bar of 5.5% and 80% for predicting no change", "least_change_taken_as_resolved": "10%"}, "Young's modulus": {"bar": "unchecked", "least_change_taken_as_resolved": "22%"}}}, "atoms_in_the_cell": {"Nb": 36, "W": 62}, "density_g_per_cm3": 14.44, "youngs_modulus_gpa": 138.324, "mean_coordination": 12.837, "mean_bond_length_angstrom": 2.941, "formation_energy_ev_per_atom": 0.328, "bulk_modulus_gpa": 227.346, "shear_modulus_gpa": 49.451, "failures": [], "structure_from_the_learned_potential": {"cubic_cell_side_angstrom": 11.91, "positions_angstrom": {"Nb": [[0.812, 6.976, 1.6], [2.282, 9.142, 2.524], [0.566, 4.569, 5.253], [5.534, 5.935, 5.531], [2.085, 0.345, 11.039], [3.971, 3.06, 2.091], [10.246, 7.04, 1.011], [9.322, 6.877, 10.469], [2.563, 7.513, 11.683], [8.154, 5.408, 1.252], [3.53, 3.959, 4.738], [4.343, 8.281, 4.475], [5.159, 10.741, 5.931], [4.697, 7.986, 10.334], [0.393, 11.687, 3.015], [7.888, 6.987, 7.475], [4.946, 10.585, 8.904], [2.87, 0.212, 1.94], [7.394, 4.124, 7.321], [6.143, 1.2, 7.723], [7.131, 8.614, 9.551], [5.108, 5.478, 0.21], [11.033, 1.185, 0.367], [3.395, 1.652, 8.968], [9.264, 9.851, 11.781], [7.293, 5.359, 10.21], [5.133, 10.518, 2.936], [6.225, 4.194, 3.011], [2.105, 6.843, 4.379], [7.605, 0.001, 4.942], [11.247, 2.537, 6.944], [8.087, 5.624, 4.64], [2.968, 4.852, 9.625], [7.672, 10.249, 2.1], [0.613, 3.065, 10.136], [10.94, 7.073, 8.435]], "W": [[3.684, 2.637, 11.487], [8.062, 11.469, 9.439], [9.528, 3.641, 11.222], [5.475, 3.526, 9.664], [8.775, 7.85, 3.077], [5.188, 8.324, 7.268], [7.578, 10.216, 7.125], [0.916, 10.236, 0.45], [1.46, 4.467, 2.851], [11.296, 2.495, 3.145], [8.885, 2.815, 4.564], [1.752, 1.91, 4.261], [7.264, 7.735, 0.321], [0.276, 9.655, 7.924], [1.399, 2.242, 1.214], [3.752, 10.256, 11.885], [3.011, 5.953, 6.81], [8.73, 1.669, 7.092], [0.278, 9.708, 5.06], [0.575, 5.029, 8.009], [0.574, 7.285, 6.42], [6.29, 2.742, 5.381], [2.836, 10.98, 4.507], [2.095, 7.497, 8.796], [2.15, 9.916, 9.725], [5.257, 6.045, 8.508], [6.389, 10.277, 11.55], [11.102, 11.088, 10.262], [6.652, 3.009, 0.27], [11.803, 8.457, 10.685], [10.207, 11.336, 7.223], [10.14, 5.402, 6.294], [10.694, 0.704, 5.047], [7.024, 1.488, 2.765], [5.652, 0.808, 10.427], [6.3, 7.007, 2.865], [1.96, 3.013, 7.157], [9.013, 2.985, 1.821], [11.441, 4.236, 0.936], [5.368, 0.517, 1.035], [4.837, 8.381, 1.305], [10.374, 5.108, 3.266], [7.133, 8.646, 5.033], [9.475, 0.377, 2.561], [4.721, 1.165, 3.97], [10.17, 1.505, 9.47], [3.718, 6.104, 2.434], [9.852, 8.371, 6.161], [7.802, 2.453, 9.637], [9.599, 9.274, 8.849], [11.015, 9.517, 2.071], [0.195, 5.754, 10.656], [9.652, 10.214, 4.303], [9.862, 4.333, 8.742], [1.128, 0.074, 6.244], [0.719, 0.608, 8.727], [4.539, 3.675, 7.244], [11.249, 7.434, 3.989], [2.255, 4.765, 0.356], [3.714, 1.145, 6.33], [8.277, 0.738, 0.01], [2.666, 9.196, 6.532]]}}, "structure_relaxed_by_dft": {"cubic_cell_side_angstrom": 11.924, "positions_angstrom": {"Nb": [[0.806, 6.994, 1.674], [2.31, 9.14, 2.551], [0.608, 4.566, 5.275], [5.498, 5.978, 5.523], [1.988, 0.373, 11.068], [3.966, 3.072, 2.085], [10.281, 7.17, 1.105], [9.34, 6.875, 10.606], [2.561, 7.503, 11.694], [8.157, 5.404, 1.213], [3.522, 3.984, 4.71], [4.329, 8.298, 4.49], [5.215, 10.772, 5.903], [4.71, 7.99, 10.308], [0.443, 11.661, 3.005], [7.8, 7.029, 7.493], [4.969, 10.601, 8.887], [2.892, 0.181, 1.932], [7.352, 4.186, 7.313], [6.171, 1.185, 7.671], [7.15, 8.604, 9.613], [5.121, 5.544, 0.176], [11.018, 1.119, 0.349], [3.424, 1.672, 8.994], [9.334, 9.939, 11.775], [7.368, 5.334, 10.231], [5.16, 10.541, 2.957], [6.251, 4.246, 2.969], [2.112, 6.83, 4.408], [7.661, 0.025, 4.993], [11.385, 2.504, 6.984], [8.11, 5.741, 4.674], [3.022, 4.868, 9.615], [7.666, 10.348, 2.082], [0.664, 3.045, 10.168], [10.823, 7.02, 8.437]], "W": [[3.702, 2.628, 11.505], [8.058, 11.508, 9.475], [9.563, 3.566, 11.232], [5.493, 3.542, 9.674], [8.754, 7.9, 3.114], [5.176, 8.358, 7.263], [7.56, 10.214, 7.169], [0.907, 10.147, 0.429], [1.434, 4.467, 2.835], [11.308, 2.469, 3.115], [8.916, 2.845, 4.549], [1.814, 1.897, 4.199], [7.313, 7.818, 0.393], [0.217, 9.621, 7.867], [1.421, 2.232, 1.212], [3.712, 10.258, 11.887], [3.059, 6.106, 6.843], [8.823, 1.831, 7.087], [0.262, 9.677, 5.087], [0.57, 4.98, 8.038], [0.508, 7.231, 6.451], [6.281, 2.807, 5.347], [2.885, 10.986, 4.532], [1.84, 7.432, 8.868], [2.17, 9.91, 9.687], [5.332, 6.068, 8.513], [6.36, 10.317, 11.525], [11.222, 11.084, 10.212], [6.651, 3.002, 0.269], [11.815, 8.44, 10.606], [10.209, 11.369, 7.203], [10.086, 5.181, 6.363], [10.705, 0.733, 5.056], [7.057, 1.475, 2.782], [5.656, 0.822, 10.414], [6.279, 7.008, 2.861], [2.034, 3.055, 7.16], [9.026, 2.956, 1.779], [11.429, 4.224, 0.95], [5.379, 0.537, 1.052], [4.836, 8.405, 1.293], [10.294, 5.104, 3.229], [7.12, 8.708, 5.025], [9.531, 0.374, 2.576], [4.704, 1.208, 3.966], [10.222, 1.473, 9.462], [3.744, 6.1, 2.453], [9.777, 8.345, 6.133], [7.801, 2.453, 9.642], [9.586, 9.315, 8.87], [11.035, 9.532, 2.15], [0.223, 5.742, 10.675], [9.666, 10.274, 4.316], [9.847, 4.282, 8.778], [1.089, 0.059, 6.193], [0.866, 0.501, 8.662], [4.557, 3.69, 7.245], [11.22, 7.38, 4.035], [2.257, 4.784, 0.374], [3.705, 1.132, 6.36], [8.176, 0.72, 0.042], [2.701, 9.167, 6.594]]}}, "run_times": ["tight r²SCAN relaxation in our DFT code, 6 runs (98 to 102 atoms): 32 to 71 s each on 16 vCPUs (AMD EPYC, Intel Xeon).", "r²SCAN relaxations in our DFT code at a strain of each sign, 24 runs (98 to 102 atoms): 50 to 163 s each on 16 vCPUs (AMD EPYC, Intel Xeon)."]}